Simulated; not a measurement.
{"formula": "Cd4ZnSe5", "space_group": "R3m", "property": "refractive index and optical absorption", "method": {"name": "r²SCAN+rVV10 by independent particles, moved to HSE06's gap, without excitons, local fields, phonons or spin–orbit coupling", "program": "dft", "known_error": "In our tests on 54 crystals with direct gaps over 1.2 eV, it missed the refractive index measured below the gap by 3% on average, while Abbe numbers were about a quarter too high, and absorption near the edge was often only half the measured."}, "notes": ["The onsets share the error of HSE06's gap. In our tests on 150 semiconductors to which it gave 1 to 4 eV, HSE06 missed the measured gap by 0.3 eV on average, and was up to about 1 eV too narrow in ionic ones."], "caution": "Some of these results are doubtful; see the notes after them.", "values": {"refractive_index_at_long_wavelengths": 2.49, "electronic_permittivity": 6.21, "refractive_index_at_589_nm": 2.7, "refractive_index_at_589_nm_by_polarisation": {"across c": 2.69, "along c": 2.74}, "birefringence_at_long_wavelengths": 0.015, "birefringence_at_589_nm": 0.05, "abbe_number": null, "onset_of_direct_absorption_at_1_per_μm_eV": 1.62, "onset_above_band_gap_eV": 0.05, "onset_of_direct_absorption_at_10_per_μm_eV": 2.99, "direct_absorption_at_589_nm_per_μm": 5.0, "efficiency_of_an_ideal_solar_cell_0.5_μm_thick_by_direct_absorption_percent": 28.8}, "structure": {"cell": {"a": 4.24, "c": 52.34}, "sites": [["Cd", "3a", 0, 0, 0], ["Cd", "3a", 0, 0, 0.1965], ["Cd", "3a", 0, 0, 0.4018], ["Cd", "3a", 0, 0, 0.5983], ["Zn", "3a", 0, 0, 0.7986], ["Se", "3a", 0, 0, 0.0503], ["Se", "3a", 0, 0, 0.2468], ["Se", "3a", 0, 0, 0.4523], ["Se", "3a", 0, 0, 0.6485], ["Se", "3a", 0, 0, 0.8452]], "relaxed_in": "r²SCAN+rVV10", "starting_structure": "a calculated one from the Alexandria database"}, "ground_state": {"method": "r²SCAN+rVV10", "program": "dft", "energy_above_hull_meV_per_atom": 18, "magnetic_order": "none"}, "notes_on_the_results": {"notes": ["Every transition is moved up by 0.52 eV, which makes the least direct gap 1.57 eV, as in HSE06. That is also its band gap.", "The transition across r²SCAN+rVV10's least direct gap, at Γ, is allowed: its Kane energy 2|p|²/m is 6.1 eV, as a mean over polarisations (9.1 across c and 0.00 along c). That is summed over the 2 transitions within about 0.03 eV of the lowest. Another strong transition lies only 0.11 eV higher, and isn't counted.", "Some polarisation reaches 1 per μm at 1.59 eV, and at 1.70 eV all of them do, a spread of 0.10 eV. By axis, it is first reached at 1.59 eV across c and 1.70 eV along c.", "Up to 9 eV, the mean ε₂, smoothed, has peaks of 6.0 at 4.3 eV, 12 at 6.1 eV and 7.6 at 8.1 eV.", "Light of 589 nm lies above the direct gap, so the index there is the real part of a complex one, which we haven't tested and which can change fast with the wavelength. The mean index doesn't rise from 656 nm to 486, where it is 2.73 and 2.71, so it has no Abbe number.", "Sunlight (AM1.5G) offers 26.5 mA/cm² above the band gap of 1.57 eV, of which a film 500 nm thick on a mirror, with no reflection at its front, absorbs 24.7. With only the radiative loss of a perfect absorber with that gap, a film's efficiency would be 28.8%.", "Spin–orbit coupling, which is left out, narrows the least direct gap by 0.14 eV, and may move the onsets by as much.", "The remaining notes are on the crystal's structure and ground state.", "At its size, the gap in r²SCAN+rVV10 is typically 20 to 40% too narrow, by our tests, and can be under half the real one."]}, "run_times": {"this_property": ["HSE06 single point (10 atoms, 64 k-points): 36 s on 16 vCPUs (AMD EPYC).", "r²SCAN+rVV10 single point with independent-particle optics, 2 runs (10 atoms, 100 k-points): 32 s (1 k-point for the optics, 16 empty bands) and 5.6 min (49 empty bands) on 4 vCPUs (AMD EPYC).", "Together these used 34 vCPU-minutes."]}}